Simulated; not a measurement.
{"formula": "La4BiAs3", "space_group": "Pmmm", "property": "band gap", "method": {"name": "HSE06, without phonons or spin–orbit coupling, but for the values that name the coupling", "program": "dft", "known_error": "In our tests HSE06 closed several narrow gaps, of up to 0.3 eV, and an optical one of 0.75 eV. A zero can also be false where the real crystal has a lower symmetry."}, "caution": "The crystal's structure or ground state is in some doubt; see the notes after the results.", "structure": {"cell": {"a": 4.431, "b": 6.308, "c": 8.914}, "sites": [["La", "1a", 0, 0, 0], ["La", "1c", 0, 0, 0.5], ["La", "2t", 0.5, 0.5, 0.2651], ["Bi", "1e", 0, 0.5, 0], ["As", "1g", 0, 0.5, 0.5], ["As", "2s", 0.5, 0, 0.2529]], "relaxed_in": "r²SCAN+rVV10", "starting_structure": "a calculated one from the Alexandria database"}, "values": {"band_gap_eV": 0.0, "band_gap_with_spin_orbit_eV": 0.0}, "ground_state": {"method": "r²SCAN+rVV10", "program": "dft", "energy_above_hull_meV_per_atom": 37, "band_gap_eV": 0.0, "band_gap_with_spin_orbit_eV": 0.0, "magnetic_order": "none"}, "notes_on_the_results": {"notes": ["The valence and conduction bands overlap, by at least 0.18 eV.", "When HSE06 is made self-consistent with spin–orbit coupling, any gap is still under 0.05 eV.", "The remaining notes are on the crystal's structure and ground state.", "The ground state's bands, in r²SCAN+rVV10, touch or overlap only slightly, and that functional can close a real gap.", "Spin–orbit coupling takes the ground state's density of states at the Fermi level from 0.04 to 0.07 per eV per atom."]}, "run_times": {"this_property": ["HSE06 single point with band energies (8 atoms, 90 k-points, bands at 7 k-points): 28 s on 16 vCPUs (AMD EPYC).", "HSE06+SOC single point with band energies (8 atoms, 90 k-points, bands at 1 k-point): 2.2 min on 32 vCPUs (AMD EPYC).", "Together these used 79 vCPU-minutes."]}}